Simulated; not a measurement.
{"formula": "Ti2RuPd", "space_group": "P4/mmm", "property": "orbital make-up of the electronic states", "method": {"name": "r²SCAN, with Löwdin's projections of the states", "program": "our DFT code", "known_error": "In our tests on 61 crystals, our DFT code and VASP agreed within 0.05 eV on a centre and 1 point on a share nine times in ten, but another choice of orbitals often changes a share by 10 to 60% of itself, and typically moves a centre by 0.1 eV, or by 0.3 for an early metal's d and 0.7 for a metal's p."}, "notes": ["Our DFT code projects the states on free atoms' orbitals, made orthogonal by Löwdin's method, and our own script averages over energy, so counts and shares are approximate.", "A shell's centre is the mean energy of the middle 80% of its filled states, over all its element's atoms, and its marks are the means around their 10% and 90% points. Its count includes its share of the bonds, so a formally empty shell has one too.", "Energies are from the Fermi level, and states are counted down to −12 eV, or −17 for Ti 3d. A shell may have gaps between its marks, so its centre is a mean and needn't be a level. Weight in a distant band can pull a mark far out, and the centre too.", "Densities of states are of both spins, and are converged to about 5%, except beside narrow peaks and in dips. Those at the Fermi level are averaged over about 0.1 eV, so beside a steep edge they take in its tail.", "The rest of the states lies in shells that aren't named, such as most elements' outer s, or in no orbital, as between the atoms. Most metals' empty p shells aren't projected on, so their neighbours' counts and shares take in part of that weight."], "structure": {"cell": {"a": 3.084, "c": 6.315}, "sites": [["Ti", "2g", 0, 0, 0.2375], ["Ru", "1c", 0.5, 0.5, 0], ["Pd", "1d", 0.5, 0.5, 0.5]], "relaxed_in": "r²SCAN", "starting_structure": "a calculated one from the Alexandria database"}, "values": {"filled_shells": {"Ti 3d": {"electrons_per_atom": 2.8, "centre_eV": -2.58, "lower_mark_eV": -4.9, "upper_mark_eV": -0.2}, "Ru 4d": {"electrons_per_atom": 7.4, "centre_eV": -3.28, "lower_mark_eV": -4.8, "upper_mark_eV": -1.9}, "Pd 4d": {"electrons_per_atom": 9.2, "centre_eV": -4.07, "lower_mark_eV": -5.2, "upper_mark_eV": -2.3}}, "states_at_the_fermi_level_per_eV_per_atom": 0.98, "mean_states_per_eV_per_atom_in_ranges_from_the_fermi_level": {"−1.5 to 0 eV": 0.49, "−0.3 to 0 eV": 0.89, "0 to 0.3 eV": 1.02, "0 to 1.5 eV": 1.6}, "shares_at_the_fermi_level_percent": {"Ti 3d": 66, "Pd 4d": 12, "Ru 4d": 10, "the rest": 13}, "states_at_the_fermi_level_per_eV_per_atom_of_its_element": {"Ti 3d": 1.3, "Ru 4d": 0.38, "Pd 4d": 0.46}}, "ground_state": {"method": "r²SCAN", "program": "our DFT code", "energy_above_hull_meV_per_atom": 62, "magnetic_order": "none"}, "notes_on_the_results": {"notes": ["Within 1.5 eV of the Fermi level the density of states, per eV and atom and averaged over about 0.1 eV, is highest (2.17) at +0.95 eV. Within 1.5 eV of the Fermi level it is lowest (0.22) at −0.85 eV."]}, "run_times": {"this_property": ["Our DFT code, r²SCAN single point with density of states (4 atoms, 864 k-points, 4,851-point k-mesh for the density of states): 22 s on 4 vCPUs (AMD EPYC)."]}}